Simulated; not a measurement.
{"formula": "Pb5SnBr12", "space_group": "C2/m", "property": "relaxed structure and formation energy", "method": {"name": "r²SCAN+rVV10", "program": "dft", "known_error": "On layered crystals in our tests, it missed measured formation enthalpies by 0.08 eV per atom and volumes by 1.9% on average. Its competing phases and elements may have used any of our builds. Put on one zero, their energies agreed within 0.13 meV per atom in nine of ten, but about one magnetic run in fifty ended in another state."}, "notes": ["A learned potential took the relaxation's first steps, and DFT finished it. No distortion of lower symmetry was looked for, except any that an order of spins or orbitals brings, so the crystal may be unstable against one.", "The values with spin–orbit coupling rest on a further run, with no atom moved. All the others leave it out. In our tests on four compounds of Pb, formation energies lay 0.12 eV per atom below measured enthalpies on average without the coupling, and 0.03 below with it.", "The hull is built from a list of measured and predicted phases of these elements, in the same method. Most of those were relaxed by a learned potential and then loosely by DFT, which in a few left the potential's cell as it was.", "Without spin–orbit coupling, which lowers free atoms of Tl, Pb, Bi and Po, the cohesive energy is too high.", "A label such as Pb1 counts that element's sites, in the structure's order.", "The formation energy is relative to fcc Pb, grey Sn and solid Br₂.", "Our list of phases has no other structure of this formula, so none was compared.", "Without spin–orbit coupling, the gap in r²SCAN+rVV10 of a halide of Tl or Pb is typically about 10% too narrow.", "With spin–orbit coupling a gap in r²SCAN+rVV10 is usually too narrow, so it needn't be nearer the real one than the gap without."], "caution": "Some of these results are doubtful; see the notes after them.", "structure": {"cell": {"a": 7.614, "b": 13.187, "c": 12.764, "beta": 101.47}, "sites": [["Pb", "2a", 0, 0, 0], ["Pb", "4g", 0, 0.3332, 0], ["Pb", "4h", 0, 0.1667, 0.5], ["Sn", "2d", 0, 0.5, 0.5], ["Br", "4i", 0.2151, 0, 0.632], ["Br", "4i", 0.378, 0, 0.1333], ["Br", "8j", 0.2084, 0.3356, 0.632], ["Br", "8j", 0.1221, 0.1666, 0.8659]], "relaxed_in": "r²SCAN+rVV10", "before_relaxation": {"source": "a calculated one from the Alexandria database", "space_group": "C2/m", "cell": {"a": 7.719, "b": 13.436, "c": 13.919, "beta": 90.11}, "sites": [["Pb", "2a", 0, 0, 0], ["Pb", "4g", 0, 0.3334, 0], ["Pb", "4h", 0, 0.1666, 0.5], ["Sn", "2d", 0, 0.5, 0.5], ["Br", "4i", 0.1709, 0, 0.6188], ["Br", "4i", 0.3341, 0, 0.1203], ["Br", "8j", 0.1641, 0.3356, 0.6188], ["Br", "8j", 0.1658, 0.1667, 0.8796]]}}, "values": {"formation_energy_eV_per_atom": -0.975, "energy_above_hull_meV_per_atom": 42, "cohesive_energy_eV_per_atom": 3.02, "band_gap_eV": 2.38, "density_g_per_cm3": 5.59, "volume_Å3_per_atom": 34.89, "magnetic_order": "none", "formation_energy_with_spin_orbit_eV_per_atom": -0.895, "band_gap_with_spin_orbit_eV": 1.93, "dimensions_of_bonding": 2, "is_polar": false, "nearest_neighbours_Å": {"Sn–Br": 3.0, "Pb–Br": 3.04}, "neighbours": {"Pb1, Pb2 and Pb3": "6 Br at 3.04 Å [PbBr₆ octahedron, angles 86 to 93°]", "Sn": "6 Br at 3.00 Å [SnBr₆ octahedron]", "Br1 and Br3": "1 Sn at 3.00 Å and 2 Pb at 3.04 Å", "Br2 and Br4": "3 Pb at 3.04 Å"}, "lowest_mixture_of_other_formulas": [{"formula": "PbBr2", "space_group": "Pnma", "share_of_atoms": 0.833, "formation_energy_eV_per_atom": -1.055, "structure_is_from": "the Materials Project"}, {"formula": "SnBr2", "space_group": "Pnma", "share_of_atoms": 0.167, "formation_energy_eV_per_atom": -0.832, "structure_is_from": "the Materials Project"}], "energy_above_that_mixture_meV_per_atom": 42}, "notes_on_the_results": {"notes": ["Through their 6 Br, Pb1 and Pb2 each share edges with 6 Pb. Through its 6 Br, Pb3 shares edges with 3 Pb and 3 Sn. Through its 6 Br, Sn shares edges with 6 Pb.", "The strongest bonds, judged by their lengths, form layers, and the shortest contact between those is Br–Br at 3.86 Å.", "No moments survive from a start with parallel spins.", "Whether the band gap is direct is left open, since the calculated cell is nearly 3 copies of a smaller one, whose bands it folds together."]}, "run_times": {"relaxation_and_ground_state": ["The learned potential PET-MAD, first guess at the structure, which DFT may not use (18 atoms): 13 s on 4 vCPUs (AMD EPYC).", "r²SCAN+rVV10 single point (18 atoms, 18 k-points, spin-polarised): 15 s on 16 vCPUs (Intel Xeon).", "r²SCAN+rVV10 single point (18 atoms, 12 k-points): 18 s on 4 vCPUs (Intel Xeon).", "r²SCAN+rVV10 relaxation, 3 runs (18 atoms): from 5 s (18 k-points, 2 steps) to 9 s (63 k-points, 2 steps) on 16 vCPUs (AMD EPYC), summing to 23 s.", "r²SCAN+rVV10 single point with band energies (18 atoms, 18 k-points, bands at 51 k-points): 9 s on 16 vCPUs (AMD EPYC).", "r²SCAN+rVV10 single point with band energies (18 atoms, 18 k-points, bands at 5 k-points): 24 s on 4 vCPUs (Intel Xeon).", "r²SCAN+rVV10+SOC single point with band energies, 2 runs (18 atoms, 12 k-points): 12 s (bands at 10 k-points) and 22 s (with a search for the band edges over many further k-points) on 16 vCPUs (AMD EPYC).", "Together these used 25 vCPU-minutes."]}}